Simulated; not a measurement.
{"material": "amorphous In₂O₃", "defect": "Ga in place of In", "method": "These results are calculated by density functional theory, in the hybrid HSE06 unless a key names another functional. The film is modelled by 6 periodic cells, with no surface, which were chosen from 8 for a low energy and a wide gap. First the learned potential PET-MAD-S 1.6 quenched them from the melt at about 60 K/ps, with springs to keep hot anions from pairing. r²SCAN then aged each by keeping whichever of over 100 local disturbances lowered it, and r²SCAN+rVV10 relaxed it to zero stress. Plain r²SCAN then relaxed its atoms once more. Each site is a random In atom of a cell. The film only relaxes about the defect, and isn't melted or annealed with it, so an impurity that was there during growth may be bonded otherwise. Our plane-wave PAW DFT code relaxed each charge at fixed volume and spin, first in r²SCAN (500 eV) from distorted starts and from the neighbouring charges' structures, and then in HSE06 (450 eV) from the best of those, at the k-point (¼, ¼, ¼), with Γ too for the band edges. Spin–orbit coupling and zero-point motion are left out. Charged cells have Kumagai and Oba's correction, and vertical levels that of Gake et al., both in our own code, with the film's dielectric constants from perturbation theory in r²SCAN, at Γ in one to three of its cells.", "known_error": "In our tests, mostly on vacancies, H and main-group guests in oxides and nitrides, a site's thermodynamic level in HSE06 moved by 0.05 eV in VASP at the same structures (root mean square), by 0.2 in a cell four times as large, and by 0.2 with 60% more starts, which moved a mean of six sites by 0.1. Most hardly moved, and a few by 1 eV or more. Those starts moved HSE06's vertical levels by 0.4 eV, and formation energies in both HSE06 and r²SCAN by 0.2, apart from two sites in Si₃N₄. Where we compared them, HSE06's gaps of such cells lay from about 1.5 eV under measured ones (SiO₂ and AlN) to about 1 over (Nb₂O₅), so whether a level near an edge is in a real film's gap isn't settled.", "check_against_measurements": "In HSE06, eleven vertical levels in amorphous oxides were 0.9 eV from measured absorption, photoemission and detrapping energies (root mean square), which misses our bar of 0.6, though an absorption also has the attraction that these leave out. The error in a change was 1.2 eV, against 2.1 for predicting none. HSE06's thermodynamic levels in two silicate glasses failed against redox potentials in melts: under 80% of pairs were in order, and changes were worse than predicting none. A melt compensates each charge and these cells don't, and the errors follow the defect's charge, by about 1 eV for each unit.", "definitions": "A level is the Fermi level at which two relaxed charges are equal in energy, whatever barrier lies between them. A vertical level keeps the atoms of its first charge, and has no attraction between electron and hole. Each method's edges are its own highest filled and lowest empty levels of the same cell with nothing added. They can be tail states, and they and the film's own traps can lie on the miscoordinated atoms that a fast quench leaves. U is the level at which a charge gains an electron less that at which it loses one. It is given only at sites where every carrier is on or beside the defect, and the spin on the Ga changes in both steps with no bond between anions made or broken, so its mean needn't be the difference of the mean levels. A carrier counts as spread if under about half of it lies in a sphere of 15 atoms' volume. So small a cell can't hold a shallow, hydrogen-like state. A state with no unpaired electron is spin-restricted. Each method has its own state of each charge, which is the lowest that it found, except that one with a spread carrier has to be 0.7 eV lower to count, and one with a carrier trapped elsewhere 0.5 eV. Charges that weren't tried can be lower, as the film itself can trap further carriers. A bond is any contact within 0.45 Å of the covalent radii's sum that no third atom bridges at over 80°. Formation energies have the Fermi level at the method's own valence edge, and exchange atoms with α-Ga and tetragonal In. They leave out what the glass itself gained, where undoing the defect shows a gain. If the Ga held all the change, its formal valence would be the charge plus 3. An atom's spin or share is that in its Voronoi cell.", "charges_tried": ["+1", "0", "−1", "−2"], "site": "4 of 6", "place_angstrom": [9.03, 1.55, -0.04], "bonds_of_the_In_that_was_there_in_r2scan": "O at 2.10, O at 2.11, O at 2.14, O at 2.17, O at 2.27 Å", "the_host_cells_atoms_by_number_of_bonds_in_r2scan": {"In": {"5": 16, "6": 25, "7": 1}, "O": {"3": 15, "4": 48}}, "structure_before_relaxing_made_from_the_r2scan_host": {"lattice_angstrom": [[11.065, -0.025, -0.082], [-0.024, 11.405, -0.085], [-0.082, -0.088, 11.053]], "positions_angstrom": {"In1": [8.84, 1.53, 5.08], "In2": [5.05, 3.74, 8.71], "In3": [10.46, 8.5, 9.75], "In4": [7.04, 4.01, 0.15], "In5": [0.55, 2.25, 2.66], "In6": [8.77, 4.31, 2.78], "In7": [5.13, 9.48, 7.34], "In8": [0.95, 8.67, 1.76], "In9": [2.78, 7.56, 5.02], "In10": [10.3, 5.1, -0.12], "In11": [3.5, 0.3, 2.47], "In12": [4.04, 6.33, 2.35], "In13": [6.45, 11.08, 4.79], "In14": [0.79, 10.84, 4.86], "In15": [10.57, 0.5, 8.07], "In16": [8.68, 9.42, 6.64], "In17": [0.68, 5.56, 2.95], "In18": [6.05, 3.69, 5.42], "In19": [9.14, 5.66, 5.47], "In20": [1.12, 0.3, 11.08], "In21": [3.44, 1.23, 5.98], "In22": [7.94, 6.73, 8.48], "In23": [7.13, 9.77, 10.16], "In24": [9.36, 10.49, 2.14], "In25": [3.61, 3.4, 1.03], "In26": [8.83, 3.24, 8.22], "In27": [1.51, 9.59, 7.67], "In28": [0.26, 3.2, 5.63], "In29": [6.09, 9.17, 1.9], "In30": [4.16, 6.69, 7.74], "In31": [2.34, 1.89, 8.66], "In32": [6.37, 7.32, 4.93], "In33": [6.74, 1.19, 2.37], "In34": [3.03, 4.42, 5.59], "In35": [4.85, 0.81, 10.42], "In36": [8.91, 7.4, 1.44], "In37": [6.61, 1.07, 7.85], "In38": [2.28, 6.29, -0.33], "In39": [5.52, 6.6, 10.56], "In40": [0.46, 5.95, 7.73], "In41": [3.27, 9.35, 10.58], "O42": [2.46, 5.11, 1.43], "O43": [6.79, 9.26, 5.71], "O44": [5.92, 10.83, 8.83], "O45": [1.77, 0.32, 7.19], "O46": [2.2, 1.81, 1.49], "O47": [1.46, 8.16, 10.7], "O48": [3.85, 5.66, 9.51], "O49": [8.24, 0.14, 3.56], "O50": [5.25, 4.88, 1.05], "O51": [11.07, 9.81, 3.15], "O52": [3.38, 8.84, 8.47], "O53": [11.06, 6.64, 1.18], "O54": [1.44, 3.82, 3.94], "O55": [8.21, 5.45, 1.16], "O56": [10.47, 10.43, 6.42], "O57": [7.01, 3.02, 7.22], "O58": [8.24, 7.32, 6.39], "O59": [6.63, 5.13, 9.47], "O60": [3.58, 2.87, 10.08], "O61": [9.71, 6.15, 3.46], "O62": [7.8, 11.31, 0.62], "O63": [2.48, 11.9, 4.15], "O64": [3.86, 5.81, 4.33], "O65": [0.76, 5.15, 9.63], "O66": [1.99, 7.34, 3.07], "O67": [10.56, 0.79, 1.21], "O68": [7.02, 8.07, 0.27], "O69": [0.31, 10.41, 9.38], "O70": [11.19, 5.28, 5.73], "O71": [10.65, 3.9, 1.74], "O72": [10.04, 2.18, 6.87], "O73": [2.97, 0.06, 9.98], "O74": [0.15, 7.96, 7.95], "O75": [4.93, 11.21, 6.18], "O76": [8.68, 1.02, 8.98], "O77": [7.92, 2.69, 1.58], "O78": [5.33, 7.76, 3.17], "O79": [5.12, 10.16, 11.28], "O80": [4.01, 7.57, 0.57], "O81": [4.88, 1.68, 1.44], "O82": [0.49, 1.75, 9.63], "O83": [9.27, 5.19, 7.66], "O84": [5.41, 10.93, 2.96], "O85": [4.22, 2.85, 4.88], "O86": [8.98, 3.46, 10.27], "O87": [7.91, 0.17, 6.43], "O88": [4.85, 4.81, 6.9], "O89": [4.44, 1.85, 7.85], "O90": [9.27, 6.75, 10.09], "O91": [8.03, 8.84, 2.69], "O92": [10.06, 9.13, 0.68], "O93": [2.37, 6.24, 6.73], "O94": [9.25, 3.55, 4.64], "O95": [10.9, 1.33, 4.36], "O96": [4.63, 7.86, 6.05], "O97": [5.95, 7.7, 8.6], "O98": [6.3, 2.27, 9.95], "O99": [6.77, 1.96, 4.41], "O100": [7.1, 5.35, 4.65], "O101": [8.53, 9.07, 8.74], "O102": [2.01, 3.03, 6.82], "O103": [2.29, 10.34, 1.26], "O104": [1.96, 9.29, 5.66], "Ga105": [9.03, 1.55, -0.04]}}, "gap_in_hse06_ev": 2.11, "gap_in_r2scan_ev": 1.12, "levels": [{"charges": "+1/0", "above_valence_edge_in_hse06_ev": 0.71, "below_conduction_edge_in_hse06_ev": 1.41, "above_valence_edge_in_r2scan_ev": 0.1, "notes_on_hse06": ["Here a carrier lies mainly on the film's atoms beyond the defect's first neighbours at charge +1, in a trap that the film has anyway or that the defect made."]}, {"charges": "0/−1", "above_valence_edge_in_hse06_ev": null, "below_conduction_edge_in_hse06_ev": null, "notes_on_hse06": ["Here there is no value, as a carrier is spread over the cell at charge −1."]}, {"charges": "−1/−2", "above_valence_edge_in_hse06_ev": null, "below_conduction_edge_in_hse06_ev": null, "notes_on_hse06": ["Here there is no value, as a carrier is spread over the cell at charge −1 and −2."]}], "gained_by_the_glass_itself_in_hse06_ev": 0.01, "states_in_hse06": [{"charge": "+1", "unpaired_electrons": 1, "carriers": "some trapped elsewhere in the film", "lowest_of_the_charges_tried_at_fermi_levels": "below 0.71 eV", "formation_energy_in_r2scan_ev": -0.5, "correction_included_in_hse06_ev": 0.04, "bonds_of_the_added_Ga": "O at 1.91, O at 1.93, O at 1.96, O at 1.99, O at 2.13 Å", "atoms_with_most_spin": [{"atom": "O61", "spin": 0.81, "from_the_added_atom_angstrom": 5.8, "bonds": "In at 2.19, In at 2.25, In at 2.27 Å"}, {"atom": "O70", "spin": 0.1, "from_the_added_atom_angstrom": 6.8, "bonds": "In at 2.02, In at 2.07, In at 2.08 Å"}], "other_minima": [{"uncorrected_energy_over_this_in_hse06_ev": 0.12, "unpaired_electrons": 1}, {"uncorrected_energy_over_this_in_hse06_ev": 0.75, "unpaired_electrons": 1, "carriers": "on or beside the defect"}], "unpaired_electrons_tried_in_either_method": [1], "starts": {"HSE06": 3, "r²SCAN": 16}, "largest_force_ev_per_angstrom": 0.024, "relaxed_positions_of_atoms_that_moved_over_0.15_angstrom": {"In7": [5.24, 9.44, 7.46], "In11": [3.53, 0.2, 2.34], "In17": [0.85, 5.56, 2.85], "In19": [9.02, 5.46, 5.7], "In23": [7.8, 10.17, 10.1], "In26": [8.76, 3.2, 8.36], "In30": [4.17, 6.64, 7.58], "In33": [6.71, 1.3, 2.5], "In35": [4.98, 0.72, 10.57], "In36": [8.71, 7.59, 1.08], "In37": [6.36, 1.03, 7.78], "In39": [5.51, 6.84, 10.38], "In41": [3.11, 9.42, 10.59], "O44": [6.04, 10.82, 9.02], "O47": [1.39, 8.08, 10.81], "O48": [3.87, 5.78, 9.41], "O50": [5.18, 4.79, 1.16], "O53": [10.76, 6.85, 1.42], "O59": [6.61, 5.22, 9.6], "O60": [3.43, 3.1, 10.01], "O61": [10.02, 6.02, 3.77], "O62": [7.7, 11.61, 0.73], "O63": [2.56, 11.76, 4.08], "O65": [0.69, 5.26, 9.71], "O67": [10.43, 0.99, 1.17], "O68": [6.93, 8.41, 0.04], "O69": [0.47, 10.38, 9.34], "O70": [11.05, 5.16, 5.89], "O72": [9.96, 2.15, 7.0], "O73": [3.03, 0.19, 10.03], "O75": [5.01, 11.19, 6.31], "O76": [8.83, 0.68, 9.49], "O78": [5.44, 7.74, 3.08], "O79": [4.68, 10.32, 11.66], "O83": [9.15, 5.14, 7.82], "O86": [8.97, 3.32, 10.4], "O91": [8.02, 8.91, 2.54], "O92": [9.66, 9.47, 0.3], "O97": [5.97, 7.62, 8.4], "O101": [8.64, 8.99, 8.59], "O103": [2.04, 10.4, 1.2], "Ga105": [8.95, 1.63, 0.15]}}, {"charge": "0", "unpaired_electrons": 0, "lowest_of_the_charges_tried_at_fermi_levels": "above 0.71 eV", "formation_energy_in_r2scan_ev": -0.4, "bonds_of_the_added_Ga": "O at 1.91, O at 1.92, O at 1.96, O at 1.99, O at 2.16 Å", "unpaired_electrons_tried_in_either_method": [0], "starts": {"HSE06": 1, "r²SCAN": 10}, "largest_force_ev_per_angstrom": 0.036, "relaxed_positions_of_atoms_that_moved_over_0.15_angstrom": {"In7": [5.25, 9.44, 7.44], "In11": [3.53, 0.21, 2.35], "In23": [7.8, 10.14, 10.11], "In30": [4.2, 6.63, 7.59], "In33": [6.71, 1.31, 2.5], "In35": [4.98, 0.71, 10.58], "In36": [8.75, 7.57, 1.13], "In37": [6.37, 1.03, 7.8], "In39": [5.52, 6.82, 10.4], "In41": [3.14, 9.42, 10.58], "O44": [6.04, 10.8, 9.02], "O48": [3.86, 5.8, 9.43], "O53": [10.84, 6.87, 1.28], "O60": [3.41, 3.11, 10.02], "O61": [9.8, 6.05, 3.65], "O62": [7.69, 11.62, 0.73], "O63": [2.59, 11.75, 4.1], "O67": [10.42, 0.99, 1.17], "O68": [6.94, 8.39, 0.06], "O69": [0.46, 10.38, 9.35], "O70": [11.14, 5.1, 5.97], "O72": [9.96, 2.13, 7.01], "O73": [3.03, 0.19, 10.05], "O74": [0.31, 7.94, 7.96], "O75": [5.01, 11.21, 6.32], "O76": [8.83, 0.61, 9.5], "O79": [4.7, 10.32, 11.66], "O83": [9.14, 5.19, 7.74], "O86": [8.97, 3.3, 10.35], "O91": [8.03, 8.91, 2.54], "O92": [9.66, 9.46, 0.3], "O97": [5.98, 7.62, 8.41], "O101": [8.65, 8.99, 8.58], "O103": [2.06, 10.4, 1.21], "Ga105": [8.94, 1.62, 0.13]}}, {"charge": "−1", "unpaired_electrons": 1, "carriers": "some spread over the cell", "bonds_of_the_added_Ga": "O at 1.91, O at 1.92, O at 1.96, O at 1.99, O at 2.16 Å", "atoms_with_most_spin": [{"atom": "In26", "spin": 0.02, "from_the_added_atom_angstrom": 3.4, "bonds": "O at 2.04, O at 2.05, O at 2.06, O at 2.10 Å"}], "unpaired_electrons_tried_in_either_method": [1], "starts": {"HSE06": 2, "r²SCAN": 12}, "largest_force_ev_per_angstrom": 0.02, "relaxed_positions_of_atoms_that_moved_over_0.15_angstrom": {"In7": [5.25, 9.44, 7.45], "In11": [3.53, 0.2, 2.35], "In23": [7.79, 10.13, 10.11], "In33": [6.71, 1.3, 2.5], "In35": [4.97, 0.71, 10.58], "In36": [8.75, 7.56, 1.13], "In37": [6.38, 1.03, 7.81], "In39": [5.52, 6.79, 10.42], "O44": [6.04, 10.8, 9.03], "O45": [1.9, 0.27, 7.13], "O53": [10.84, 6.86, 1.28], "O60": [3.42, 3.09, 10.02], "O61": [9.8, 6.06, 3.64], "O62": [7.68, 11.61, 0.74], "O63": [2.59, 11.74, 4.1], "O67": [10.42, 0.98, 1.17], "O68": [6.94, 8.38, 0.06], "O69": [0.46, 10.38, 9.34], "O70": [11.15, 5.11, 5.95], "O72": [9.96, 2.14, 7.02], "O75": [5.01, 11.21, 6.32], "O76": [8.82, 0.6, 9.51], "O79": [4.7, 10.32, 11.66], "O86": [8.97, 3.29, 10.35], "O91": [8.02, 8.91, 2.55], "O92": [9.66, 9.45, 0.31], "O97": [5.98, 7.62, 8.43], "O101": [8.64, 8.99, 8.58], "O103": [2.06, 10.39, 1.2], "O104": [1.85, 9.21, 5.58], "Ga105": [8.94, 1.61, 0.13]}}, {"charge": "−2", "unpaired_electrons": 0, "carriers": "some spread over the cell", "bonds_of_the_added_Ga": "O at 1.91, O at 1.92, O at 1.96, O at 2.00, O at 2.16 Å", "unpaired_electrons_tried_in_either_method": [0, 2], "starts": {"HSE06": 1, "r²SCAN": 20}, "largest_force_ev_per_angstrom": 0.016, "relaxed_positions_of_atoms_that_moved_over_0.15_angstrom": {"In7": [5.25, 9.44, 7.46], "In11": [3.53, 0.2, 2.35], "In15": [10.49, 0.44, 8.2], "In23": [7.78, 10.13, 10.12], "In33": [6.71, 1.31, 2.51], "In35": [4.97, 0.72, 10.58], "In36": [8.75, 7.56, 1.14], "In37": [6.38, 1.04, 7.82], "In39": [5.53, 6.78, 10.44], "O44": [6.03, 10.8, 9.03], "O45": [1.9, 0.27, 7.13], "O53": [10.84, 6.86, 1.29], "O60": [3.42, 3.08, 10.03], "O61": [9.79, 6.06, 3.65], "O62": [7.68, 11.61, 0.75], "O63": [2.59, 11.75, 4.1], "O67": [10.42, 0.98, 1.17], "O68": [6.94, 8.38, 0.08], "O70": [11.16, 5.12, 5.94], "O72": [9.97, 2.14, 7.02], "O75": [5.01, 11.21, 6.33], "O76": [8.81, 0.6, 9.52], "O79": [4.69, 10.32, 11.67], "O86": [8.97, 3.29, 10.36], "O87": [7.9, 0.17, 6.59], "O92": [9.66, 9.45, 0.32], "O97": [5.97, 7.62, 8.44], "O101": [8.64, 8.98, 8.58], "O103": [2.05, 10.39, 1.21], "Ga105": [8.94, 1.61, 0.14]}}]}